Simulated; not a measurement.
{"formula": "Ga4Sb3As", "space_group": "P-43m", "property": "core-level shift in X-ray photoemission", "of": {"line": "As 3d", "reference": "arsenic, in space group 166"}, "method": {"name": "r²SCAN without spin–orbit coupling, with a core electron taken out of one atom in a supercell of 32 atoms, and the valence electrons relaxed (ΔSCF). Our own script subtracts the reference crystal's result", "program": "VASP 6.6.1, with our DFT code and pydefect 0.10.1 for a charged supercell's images", "known_error": "In our tests on 31 lines of mostly covalent crystals with a gap and no oxygen or halogen, it missed the measured shifts by 0.3 eV on average, usually too high, and by about 0.9 in diamond, AlN and ZnS, while in ionic oxides most shifts were about 1 eV too high."}, "notes": ["The hole leaves the supercell charged. The screening part includes a correction of +0.15 eV for its periodic images, with the electrons' permittivity of 15.0 that our DFT code gives in r²SCAN.", "Counted from the valence band's top, as the known error's measurements of such crystals are too, a shift tells as much of that top as of the atom's charge. Counted from the Fermi level, as most spectra are, the line would lie higher by up to that top's real distance from the conduction band. The top is r²SCAN's, whose error differs between kinds of state, so a small shift between two crystals with unlike tops may be the functional's.", "If the valence band's top is mainly of the p states of Sb, spin–orbit coupling would raise it, and the shift with it, by tenths of an eV.", "A positive shift is a higher binding energy than the reference's. The initial-state part is from the level's depth in the ground state, and the screening part is positive where the hole is screened less well than in the reference. Satellites, vibrations and surfaces are left out.", "The level's depth is from the crystal's own cell, and the screening part from two runs of the supercell with the same settings, with the hole and without. There the hole's atom is a species of its own, and the others may have softer PAW files.", "The reference was calculated at its measured structure.", "The remaining notes are on the crystal's structure and ground state.", "With spin–orbit coupling a gap in r²SCAN+rVV10 is usually too narrow, so it needn't be nearer the real one than the gap without."], "caution": "Some of these results are doubtful; see the notes after them.", "values": {"binding_energy_from_the_valence_band_top_eV": 40.88, "binding_energy_shift_eV": -0.82, "initial_state_part_eV": -0.93, "screening_part_eV": 0.11, "counted_from": "the valence band's top", "reference_counted_from": "the Fermi level"}, "structure": {"cell": {"a": 5.993}, "sites": [["Ga", "4e", 0.241, 0.241, 0.241], ["Sb", "3c", 0, 0.5, 0.5], ["As", "1a", 0, 0, 0]], "relaxed_in": "r²SCAN+rVV10", "starting_structure": "an ordered model of a disordered alloy, made by putting other elements into a structure from the Materials Project or the Crystallography Open Database and relaxing it with the learned potential PET-OMat"}, "ground_state": {"method": "r²SCAN+rVV10", "program": "our DFT code", "energy_above_hull_meV_per_atom": 24, "magnetic_order": "none"}, "notes_on_the_results": {"notes": ["In r²SCAN, whose gaps are usually too narrow, the hole pulls an empty level down to the valence band, and 0.1 electrons fall into it. That makes the energy less sure than usual. If a real hole does so too, its line has satellites, and this is the energy of its best screened part.", "In the supercell of the reference, arsenic, the hole raises the Fermi level by 0.2 eV, so these energies may all be too low by up to that much.", "The remaining notes are on the crystal's structure and ground state.", "In r²SCAN+rVV10, a gap as narrow as this crystal's is often half the real one, or less."]}, "run_times": {"this_property": ["Our DFT code, r²SCAN DFPT permittivity and Born charges with their ground state (8 atoms, 256 k-points, 256-point k-mesh for the density and further k-points of its own for the field's response): 31 s on 16 vCPUs (AMD EPYC).", "pydefect, image-charge correction: 2 s on 4 vCPUs (AMD EPYC).", "Its runs, timed or not, include those on its reference."]}}